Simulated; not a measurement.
{"formula": "CdSnP2", "space_group": "I-42d", "property": "dielectric response", "method": {"name": "r²SCAN perturbation theory for the field, and r²SCAN+rVV10 finite displacements for the vibrations, at 0 K", "program": "dft", "known_error": "In our tests against measurements, in r²SCAN, electronic permittivities of main-group and closed-shell compounds were typically 4% too high (65 crystals), and static ones under 20 were 4% off (85, mostly measured at room temperature)."}, "notes": ["In our tests on crystals that have gaps under 1.5 eV and no Pb or Bi, the electronic permittivity was up to 40% off.", "The indices and the reflectance, at normal incidence, hold well below the gap and above the vibrations, and the polarisability is by Clausius and Mossotti's relation. A single permittivity is a mean over directions, and the single index and the reflectance follow from the mean electronic permittivity. The principal indices are listed lowest first, and the birefringence is their spread.", "Tensors have x along a and y in the plane of a and b, and a Born tensor is that of the atom at its site's listed position, with a row for each direction of the field.", "The listed frequencies are harmonic, at Γ and transverse, with each degenerate set given once. Stability away from Γ wasn't calculated.", "The static permittivity is for a cell that keeps its shape, so it leaves out any part from a piezoelectric strain.", "The values leave out spin–orbit coupling."], "caution": "The crystal's structure or ground state is in some doubt; see the notes after the results.", "values": {"static_permittivity": 13.3, "electronic_permittivity": 10.6, "ionic_permittivity": 2.68, "refractive_index": 3.26, "principal_refractive_indices": [3.244, 3.244, 3.289], "birefringence": 0.045, "reflectance_below_the_gap": 0.281, "electronic_polarisability_Å3_per_formula_unit": 18.4, "static_permittivity_tensor": [[13.2, 0, 0], [0, 13.2, 0], [0, 0, 13.5]], "electronic_permittivity_tensor": [[10.5, 0, 0], [0, 10.5, 0], [0, 0, 10.8]], "born_charges_e": [{"site": "Cd", "mean": 2.05, "tensor": [[2.14, 0.09, 0], [-0.09, 2.14, 0], [0, 0, 1.87]]}, {"site": "Sn", "mean": 2.68, "tensor": [[2.61, -0.34, 0], [0.34, 2.61, 0], [0, 0, 2.84]]}, {"site": "P", "mean": -2.37, "tensor": [[-2.26, 0, 0], [0, -2.48, 0.26], [0, 0.15, -2.36]]}], "infrared_active_frequencies_cm-1": [57, 74, 94, 147, 277, 280, 311, 338, 350], "permittivity_that_each_adds": [0.0, 0.0, 0.03, 0.13, 0.74, 0.67, 0.78, 0.18, 0.14], "other_optical_frequencies_cm-1": [76, 174, 287, 299, 329, 339], "highest_polar_longitudinal_frequency_cm-1": 360}, "measured": ["Measured: electronic permittivity 10 (chalcopyrite).", "Measured: electronic permittivity 10 (chalcopyrite, 300 K, unpolarized, infrared).", "Measured: refractive index 3.1 (chalcopyrite, at 1600 nm).", "Measured: static permittivity 11.8 (chalcopyrite, 300 K, unpolarized, infrared).", "Measured: static permittivity 11.8 (chalcopyrite)."], "structure": {"cell": {"a": 5.911, "c": 11.551}, "sites": [["Cd", "4a", 0, 0, 0], ["Sn", "4b", 0, 0, 0.5], ["P", "8d", 0.2571, 0.25, 0.125]], "relaxed_in": "r²SCAN+rVV10", "starting_structure": "a calculated one from the Materials Project"}, "ground_state": {"method": "r²SCAN+rVV10", "program": "dft", "energy_above_hull_meV_per_atom": 0, "magnetic_order": "none"}, "notes_on_the_results": {"notes": ["Of the 2.68 that the ions add to the mean permittivity, 0.78 comes from the vibration at 311 cm⁻¹ (kinetic energy 79% P and 18% Sn), 0.74 from that at 277 cm⁻¹ (82% P and 12% Cd) and 0.67 from that at 280 cm⁻¹ (85% P and 13% Cd). The lowest vibration that adds 0.1 or more is at 147 cm⁻¹ (50% Sn and 47% Cd), and adds 0.13. The polar vibrations' mean frequency, weighted by what each adds and taken over inverse squares, is 275 cm⁻¹. That leaves out those under 147 cm⁻¹, which together add only 0.04.", "The lowest optical vibration's kinetic energy is 71% Cd, 16% Sn and 13% P, and the highest one's 88% P and 12% Sn.", "The remaining notes are on the crystal's structure and ground state.", "At its size, the gap in r²SCAN+rVV10 is typically 20 to 40% too narrow, by our tests, and can be under half the real one."]}, "run_times": {"this_property": ["r²SCAN+rVV10 finite-difference Γ-point phonons with their ground state (8 atoms, 147 k-points): 1.7 min on 16 vCPUs (AMD EPYC).", "r²SCAN DFPT permittivity and Born charges with their ground state, 2 runs (8 atoms): 2.6 min (147 k-points, 256-point k-mesh for the field's response in a reduced basis) and 11 min (432 k-points, 1,512-point k-mesh for the field's response in a reduced basis) on 16 vCPUs (Intel Xeon).", "Together these used 4.2 vCPU-hours."]}}